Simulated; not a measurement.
{"property": "capture of carriers at a defect's level", "host": "polar orthorhombic HfO₂", "formula": "HfO2", "space_group": "Pca2_1", "defect": "N on a site of O", "symbol": "N_O", "level": "(+1/0)", "lies_on": "site 1 of O's 2 kinds (3 Hf at a mean 2.10 Å in the crystal)", "series": ["Capture at the levels of N_O in polar orthorhombic HfO₂", "Capture at the (+1/0) level of N_O in polar orthorhombic HfO₂, alone and with a neighbouring defect", "Capture at the (+1/0) level of defects on a site of O in polar orthorhombic HfO₂", "Capture at the (+1/0) level of N on an anion's site, in several hosts"], "method": "Every value is calculated by DFT, and not measured, in our plane-wave PAW DFT code. Each is under its method's name: the screened hybrid HSE06; DD-r²SCAN, which is r²SCAN with a share of 1/ε∞ = 0.212 of unscreened exact exchange; the middle-range hybrid HISS; or plain r²SCAN, whose gap is too narrow. The cell has 144 sites, on r²SCAN's lattice, with one mean-value k-point and smooth cutoffs centred on 510 eV (HSE06 and HISS) and 540 eV (DD-r²SCAN and r²SCAN). Each charge's start came from a search of many sites, shapes and spins in r²SCAN and HSE06, on an earlier build. HSE06 relaxed those starts. To find two states that a downhill path joins, one charge's structure is then given the other charge and relaxed. Each method relaxed both states at those spins, and followed each along the line through the minima, with closed shells kept unpolarised. Lower electronic states were searched for at both minima's structures, and not at the other points. The points take a looser SCF tolerance than the default, which moved a test's energy by under 0.2 meV. Where the carrier leaves its orbital on the defect, the difference of the two curves is extended as a straight line. Levels have Kumagai and Oba's correction (Phys. Rev. B 89, 195205), and count from that method's own band edges. The ions beyond the cell are added, as a second vibration that a point charge displaces, to the relaxation energies, Huang–Rhys factors, light, barriers and cross-sections. Cross-sections follow Alkauskas, Yan and Van de Walle (Phys. Rev. B 90, 075202), on each method's anharmonic curves. All take HSE06's electron–phonon coupling with the bands within 26 meV of the edge, uncorrected for the cell's charge, and a point charge's Sommerfeld factor at HSE06's harmonic mean mass. That analysis is by our own code. There is no spin–orbit coupling, dispersion term, vibrational entropy or narrowing of the gap by vibrations.", "lab_check": {"result": "This kind missed most of the marks that were set before it was compared with measurements. Only its levels passed. The figures are HSE06's, mostly for Si, Ge and GaN, and no gate oxide or silicon nitride was checked.", "levels": "Passed in HSE06 and DD-r²SCAN, and missed in the other two. 55 of 57 were found, and missed by 0.13 eV on average (10% of the gap), and by up to 0.67. DD-r²SCAN's missed by 0.13, HISS's by 0.18 and r²SCAN's by 0.28. Differences within a host missed by 0.14 eV, which is 90% of their mean size, though those over 0.2 eV had the right sign in 93% of pairs. The only three in oxides (Ga₂O₃ and ZnO) were all about 0.4 eV too shallow (34 to 71% of their depth). HSE06's gaps of GaN and AlN are 8% too narrow, and the other hybrids' 5 to 16% too wide. Oxides' gaps may be further off.", "relaxation_energies": "Missed. 20 were too large by 0.17 eV on average (53% of the measured mean), as an offset and not a factor, and the other hybrids' were larger still. In GaN about 0.07 eV of that comes from how the measured ones are defined. Changes within a host were good to 28%, and those over 0.1 eV had the right sign in 96% of pairs. Ten phonon energies were 37% too low, largely as they leave out the ions beyond the cell.", "light": "Missed. All 16 energies were too low, by 0.45 eV on average (17%; DD-r²SCAN's missed by 12% and HISS's by 11%) and by up to 1.3 in ZnO, though changes over 0.2 eV within a host all had the right sign. Ten widths in GaN were within 11% on average, but their order was unreliable.", "cross_sections": "Missed badly. 30 of 44 got a value. The 16 that release under three times their relaxation energy were off by a median factor of 10, and by up to 10⁵. The other 14 were off by a median factor of about 6,000, and by up to 10¹⁰ or more, nearly all too low, as were all 7 at attractive centres.", "barriers": "Missed. The cross-sections' own had a value for only 11, which missed by 0.02 eV on average, or as much as their size. Of the 16 classical barriers on the curves, 8 were under 0.1 eV, and the rest were 0.12 to 2.3 eV. So a high barrier or a small cross-section here doesn't show that the real capture is slow."}, "known_error": "A random sample, of 69 levels of 25 defects, was repeated in HSE06 in a cell about twice as large, at one k-point. In gaps over 2 eV the levels moved by 0.3% of the gap on average, the relaxation energies by 1.5% of their mean and the barriers by 5% of theirs. In narrower gaps those were 1.3%, 7% and 27%, the last mostly in a few cases. Cross-sections typically moved under twofold, but at worst by over 10⁵ (in Ge). By the later, fuller set of those repeats, about one in nine distances between the minima, and one in seven Huang–Rhys factors, moved by 10% or more. Searching 26 crossings in all coordinates changed their barriers by about 20% of their mean, and lowered 5 by over 0.1 eV. In a small cell, VASP's HSE06 repeated 172 sums of the two relaxation energies to 0.3% of their mean in the wider gaps, and to 0.5% in the narrower. In one more it ended in another electronic state, and was 55% higher. A barrier that rests on an extended curve is rough. Searching 61 defects again, with three times the random moves, found a lower state at 7 of their 183 stable charges (4%).", "definitions": "Q is the mass-weighted distance along the straight line from the higher charge's minimum (x = 0) to the lower's (x = 1). A charge's relaxation energy is its energy at the other's structure above its own minimum. Its phonon energy is from the cell's curvature along Q about that minimum, and its Huang–Rhys factor counts the phonons in its relaxation. A barrier on the curves is the least classical energy at which the two states meet, with the carrier at its band's edge. Tunnelling or a crossing off the line can make a real activation energy far lower, and a repulsive centre's field adds to it. Marcus's is (released − λ)²/4λ, for the mean relaxation energy λ, where the two are within twofold. A capture is inverted if it releases more than the final charge's relaxation energy. Light's energies are vertical ones, between the level and that band's edge. They're given where they lie in the gap and both charges keep the carrier on the defect, and don't show that it glows. A width is at half height, for a Gaussian. It takes one vibration along the line for all those in the cell, and so is narrower than they would give wherever soft and stiff ones both take part. A cross-section is for direct capture by many phonons alone, into one final structure, and is the coefficient over √(3kT/m), with the density-of-states mass. It leaves out capture through excited or hydrogen-like states, other vibrations, Auger capture and light, so a real one can be far larger. The carrier is taken to be in its band, though many oxides trap holes by themselves. A host's atom between the sites, with an empty site beside it, has sometimes just swung aside by about 1 Å, with its bonds whole. A small v is a vacancy.", "notes_with_values_in_HSE06_unless_they_name_another_method": ["Some of these results are doubtful; see the notes after them."], "band_gap_eV": {"HSE06": 6.09, "DD-r²SCAN": 6.88, "HISS": 6.97, "r²SCAN": 4.94}, "level_above_valence_band_eV": {"HSE06": 1.79, "DD-r²SCAN": 1.94, "HISS": 2.23, "r²SCAN": 0.81}, "distance_between_the_minima_u½Å": {"HSE06": 6.16, "DD-r²SCAN": 6.13, "HISS": 6.2, "r²SCAN": 6.01}, "longest_move_of_an_atom_Å": {"HSE06": 0.83, "DD-r²SCAN": 0.83, "HISS": 0.85, "r²SCAN": 0.8}, "part_of_each_relaxation_energy_from_ions_beyond_the_cell_eV": 0.29, "states": [{"charge": 1, "net_spin_μB": 0, "structure_in_HSE06": "One N lies 0.39 Å from a 3-fold site of O, with 1 O at 1.51 Å and 4 Hf at 2.14 to 2.92 Å. Of the host's other atoms, these have drawn apart: Hf–O from 2.14 to 3.12 Å.", "relaxation_energy_eV": {"HSE06": 2.13, "DD-r²SCAN": 2.11, "HISS": 2.39, "r²SCAN": 1.48}, "phonon_energy_meV": {"HSE06": 57, "DD-r²SCAN": 56, "HISS": 62, "r²SCAN": 50}, "Huang_Rhys_factor": {"HSE06": 36.0, "DD-r²SCAN": 36.0, "HISS": 38.0, "r²SCAN": 27.0}}, {"charge": 0, "net_spin_μB": 1, "structure_in_HSE06": "One N lies on a 3-fold site of O, with 3 Hf at 2.10 to 2.18 Å and 2 O at 2.57 to 2.67 Å.", "relaxation_energy_eV": {"HSE06": 4.2, "DD-r²SCAN": 4.51, "HISS": 4.7, "r²SCAN": 4.05}, "phonon_energy_meV": {"HSE06": 37, "DD-r²SCAN": 37, "HISS": 39, "r²SCAN": 36}, "Huang_Rhys_factor": {"HSE06": 110.0, "DD-r²SCAN": 120.0, "HISS": 120.0, "r²SCAN": 110.0}}], "electron_capture": {"reaction": "N_O(+1) + e⁻ → N_O(0)", "centre": "attractive", "energy_released_eV": {"HSE06": 4.3, "DD-r²SCAN": 4.93, "HISS": 4.74, "r²SCAN": 4.13}, "barrier_rests_on_an_extended_curve_in": "HSE06, DD-r²SCAN, HISS and r²SCAN", "barrier_on_the_curves_eV": {"HSE06": 0.0, "DD-r²SCAN": 0.0, "HISS": 0.01, "r²SCAN": 0.0}, "Marcus's_barrier_eV": {"HSE06": 0.1, "HISS": 0.1}, "emitted_light_eV": {"HSE06": 0.1, "DD-r²SCAN": 0.42, "r²SCAN": 0.08}, "no_cross_section": "No usable electron–phonon coupling was obtained."}, "hole_capture": {"reaction": "N_O(0) + h⁺ → N_O(+1)", "centre": "neutral", "energy_released_eV": {"HSE06": 1.79, "DD-r²SCAN": 1.94, "HISS": 2.23, "r²SCAN": 0.81}, "barrier_on_the_curves_eV": {"HSE06": 0.07, "DD-r²SCAN": 0.02, "HISS": 0.01}, "Marcus's_barrier_eV": {"HSE06": 0.15, "HISS": 0.12}, "absorbed_light_that_frees_the_carrier_eV": {"HSE06": 5.99, "DD-r²SCAN": 6.46, "HISS": 6.92, "r²SCAN": 4.85}, "doubts_on_the_cross_section": "The coupling was taken at a minimum beyond the stretch over which the curves follow one orbital, so it may be another orbital's.", "direct_multiphonon_cross_section_at_300_K_cm²": {"HSE06": 1.3e-15, "DD-r²SCAN": 5.4e-15, "HISS": 5.6e-15, "r²SCAN": 1.9e-19}, "its_range_among_the_hybrids_in_decades": 0.6, "in_HSE06": {"coupling_eV_per_u½Å": 0.0059, "coupling_taken_at": "N_O(+1)", "Sommerfeld_factor_at_300_K": 1.0, "coefficient_at_300_K_cm³_per_s": 8.1e-09, "cross_section_cm²": {"150 K": 1.4e-15, "450 K": 1.4e-15}, "its_activation_energy_near_300_K_eV": 0.0}}, "agreement_between_methods": {"the_level_lies": {"in the gap's lower half": "HSE06, DD-r²SCAN, HISS and r²SCAN"}, "the_lower_barrier_on_the_curves_is": {"the electron's": "HSE06 and r²SCAN", "neither, within 0.05 eV or both too high": "DD-r²SCAN and HISS"}, "the_electron's_capture_is": {"inverted": "HSE06, DD-r²SCAN, HISS and r²SCAN"}, "the_hole's_capture_is": {"not inverted": "HSE06, DD-r²SCAN, HISS and r²SCAN"}, "range_of_λ_among_the_hybrids_as_percent_of_its_mean": 11}, "atoms_in_HSE06": {"orbital_that_takes_the_carrier": "By Löwdin's projections at x = 0.43 and one k-point, which can make like atoms differ, it has 55% on N1 (mostly p) and 23% on O1 (mostly p), and 1% on the half of the atoms that is furthest from the defect.", "bonds_and_near_distances_that_change_most_Å_from_+1_to_0": ["O1–N1 1.512 → 2.671", "Hf5–O1 3.116 → 2.161", "Hf4–N1 2.921 → 3.225", "Hf2–O5 2.094 → 2.215", "Hf5–O7 2.001 → 2.114", "O6–Hf4 2.134 → 2.243"], "columns": "atom | place at x = 0, in Å from the defect's middle | move to x = 1, in Å | moments at x = 0 and 1, in μB | Bader charges likewise", "nearest_atoms": ["N1 | 0.00 0.00 0.00 | 0.31 -0.17 0.08 | 0.00 0.72 | -1.03 -1.30", "O1 | -1.46 0.38 -0.06 | -0.81 0.12 0.14 | 0.00 0.04 | -0.97 -1.37", "Hf1 | 1.20 1.58 0.81 | 0.02 -0.01 0.01 | 0.00 0.03 | 2.75 2.73", "Hf2 | -1.42 -1.41 0.91 | -0.03 0.19 -0.10 | 0.00 0.02 | 2.72 2.75", "Hf3 | 0.81 -1.17 -1.76 | 0.04 -0.02 -0.01 | 0.00 0.02 | 2.76 2.74", "O2 | -0.36 -2.60 -0.46 | -0.03 0.02 -0.01 | 0.00 0.01 | -1.40 -1.40", "O3 | -0.38 2.60 -0.51 | 0.01 -0.12 0.05 | 0.00 0.02 | -1.38 -1.39", "O4 | -0.85 -0.15 -2.58 | -0.04 -0.03 0.13 | 0.00 0.02 | -1.36 -1.38", "Hf4 | -1.67 1.55 -1.83 | -0.10 -0.04 0.10 | 0.00 0.01 | 2.78 2.78", "O5 | -0.17 -2.59 2.09 | -0.03 0.05 -0.03 | 0.00 0.01 | -1.39 -1.40", "O6 | -0.18 2.51 -3.03 | -0.02 -0.02 0.03 | 0.00 0.00 | -1.39 -1.40", "Hf5 | -4.18 1.58 0.88 | 0.14 -0.08 -0.07 | 0.00 0.00 | 2.75 2.78", "O7 | -5.47 2.52 2.08 | 0.04 -0.03 -0.03 | 0.00 0.00 | -1.38 -1.40"]}, "curves_in_HSE06": {"columns": "x | Q in u½Å | the cell's energy in eV above its own minimum, of N_O(+1) | of N_O(0). Brackets mark a point that the curve leaves out, as one charge's electrons are changing their state there or before it, and a dash one that wasn't obtained.", "points": ["-0.32 | -1.95 | 2.676 | –", "-0.25 | -1.56 | 1.458 | –", "-0.18 | -1.13 | 0.628 | –", "-0.14 | -0.83 | 0.306 | (4.478)", "0.00 | 0.00 | 0.000 | (3.907)", "0.14 | 0.88 | 0.183 | 3.032", "0.29 | 1.76 | 0.547 | 2.079", "0.43 | 2.64 | 0.927 | 1.337", "0.57 | 3.52 | 1.244 | 0.787", "0.71 | 4.40 | 1.477 | 0.378", "0.86 | 5.28 | 1.651 | 0.105", "1.00 | 6.16 | 1.838 | 0.000", "1.17 | 7.21 | 2.243 | 0.200", "1.29 | 7.92 | 2.775 | 0.647", "1.40 | 8.62 | 3.638 | 1.456", "1.50 | 9.26 | 4.881 | 2.665"]}, "host_crystal": {"primitive_cell_Å": ["0.0000 5.0301 0.0000", "0.0000 0.0000 5.0588", "5.2461 0.0000 0.0000"], "supercell_matrix": [[-2, 1, -1], [1, -2, -1], [-1, -2, 1]], "nearest_image_Å": 12.4, "means_over_directions_in_r²SCAN": {"optical_permittivity": 4.71, "static_permittivity": 21.6, "mean_longitudinal_optical_phonon_meV": 81}, "masses_of_one_band_and_valley_in_HSE06": {"electron": {"density_of_states": 1.9, "harmonic_mean": 1.8}, "hole": {"density_of_states": 3.5, "harmonic_mean": 1.9}}}, "notes_on_the_results": {"notes_with_values_in_HSE06_unless_they_name_another_method": ["At the other charge's structure N_O(+1) has a lower electronic state than the one whose values are given: by 0.43 eV in HSE06 (net spin 2 μB), 0.60 eV in DD-r²SCAN (net spin 2 μB), 0.60 eV in HISS (net spin 2 μB) and 0.38 eV in r²SCAN (net spin 2 μB).", "In HSE06, DD-r²SCAN, HISS and r²SCAN the carrier changes its orbital on the defect between the minima. The curves keep to one orbital, so barriers beyond that change are less sure.", "In HSE06, DD-r²SCAN, HISS and r²SCAN an atom moves by over 0.6 Å, so one straight vibration describes the change only roughly."]}, "run_times": ["HSE06 relaxation and search for lower electronic states in our DFT code, 3 runs (144 atoms): 30 to 43 s each on one H100.", "HSE06 in our DFT code: both charges' relaxations, the points of both curves, and the searches for lower electronic states (144 atoms): 334 s on one H100.", "HSE06 relaxation of the perfect supercell, and band edges in the primitive cell, in our DFT code (144 atoms): 20 s on one H200.", "HSE06 electron–phonon couplings with the band edges in our DFT code (144 atoms): 125 s on one H100.", "DD-r²SCAN in our DFT code: both charges' relaxations, the points of both curves, and the searches for lower electronic states (144 atoms): 372 s on one H100.", "DD-r²SCAN relaxation of the perfect supercell, and band edges in the primitive cell, in our DFT code (144 atoms): 23 s on one H200.", "HISS in our DFT code: both charges' relaxations, the points of both curves, and the searches for lower electronic states (144 atoms): 402 s on one H100.", "HISS relaxation of the perfect supercell, and band edges in the primitive cell, in our DFT code (144 atoms): 46 s on one H200.", "r²SCAN in our DFT code: both charges' relaxations, the points of both curves, and the searches for lower electronic states (144 atoms): 1,366 s on 32 vCPUs (AMD EPYC 9755).", "r²SCAN relaxation of the perfect supercell, and band edges in the primitive cell, in our DFT code (144 atoms): 34 s on 32 vCPUs (AMD EPYC)."]}